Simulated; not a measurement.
{"formula": "FrOsCl6", "space_group": "C2/c", "property": "refractive index and optical absorption", "method": {"name": "r²SCAN+rVV10 by independent particles, moved to HSE06's gap, without excitons, local fields, phonons or spin–orbit coupling", "program": "dft", "known_error": "We have no test on magnets, and in our tests on 54 other crystals with direct gaps over 1.2 eV, it missed the refractive index measured below the gap by 3% on average."}, "notes": ["In a magnet one shift for all transitions is crude, and those within an ion's own shell, which colour many such crystals, are missing. If p, d or f levels of Os form a band edge, spin–orbit coupling mixes them, which can brighten a weak or forbidden transition, though not one that parity forbids.", "Spin–orbit coupling, which is left out, may change the gap and this spectrum.", "The onsets share the error of HSE06's gap. In our one test on a magnet of a 4d or 5d metal HSE06's gap was about 2 eV wider than the measured one, and in 44 magnetic insulators of 3d metals it missed by 0.7 eV on average.", "The remaining notes are on the crystal's structure and ground state.", "Nearly all the compounds of Fr from which the hull is built are copies of like elements' compounds, so a missing competing phase is likelier than usual.", "Without a U, the gap in r²SCAN+rVV10 of a compound with moments on an open d shell can be several times too narrow.", "With spin–orbit coupling a gap in r²SCAN+rVV10 is usually too narrow, so it needn't be nearer the real one than the gap without.", "The magnetic orders were compared without spin–orbit coupling, which is strong on Os, and can change which is lowest.", "r²SCAN+rVV10 can choose the wrong magnetic order, or give one to a crystal that really has none."], "caution": "The crystal's structure or ground state is in some doubt; see the notes after the results.", "values": {"refractive_index_at_long_wavelengths": 2.1, "electronic_permittivity": 4.42, "refractive_index_at_589_nm": 2.36, "refractive_index_at_589_nm_by_polarisation": {"at 26° from c": 2.29, "at 20° from a": 2.36, "at 14° from b": 2.44}, "birefringence_at_long_wavelengths": 0.044, "birefringence_at_589_nm": 0.151, "abbe_number": null, "onset_of_direct_absorption_at_1_per_μm_eV": 2.34, "onset_above_band_gap_eV": 0.09, "onset_of_direct_absorption_at_10_per_μm_eV": 2.5, "direct_absorption_at_589_nm_per_μm": 0, "efficiency_of_an_ideal_solar_cell_0.5_μm_thick_by_direct_absorption_percent": 15.2}, "structure": {"cell": {"a": 12.076, "b": 6.277, "c": 12.177, "beta": 102.34}, "sites": [["Fr", "4e", 0, 0.1202, 0.25], ["Os", "4c", 0.25, 0.25, 0], ["Cl", "8f", 0.079, 0.378, 0.8987], ["Cl", "8f", 0.1597, 0.0531, 0.5424], ["Cl", "8f", 0.2166, 0.416, 0.1592]], "relaxed_in": "r²SCAN+rVV10", "starting_structure": "a guess, made by putting other elements into another crystal's structure, with its cell estimated from like compounds, by learned potentials and a fit to DFT's volumes"}, "ground_state": {"method": "r²SCAN+rVV10", "program": "dft", "energy_above_hull_meV_per_atom": 0, "magnetic_order": "antiferromagnetic"}, "notes_on_the_results": {"notes": ["Every transition is moved up by 1.01 eV, which makes the least direct gap 2.30 eV, as in HSE06. The band gap in HSE06 is 2.25 eV, and without phonons nothing is absorbed between the two.", "The transition across r²SCAN+rVV10's least direct gap is weak: its Kane energy 2|p|²/m is 0.01 eV, as a mean over polarisations. No transition at that point up to 3.0 eV higher has a mean Kane energy of 1 eV.", "The polarisations' onsets lie close together: their spread, from where one reaches 1 per μm to where all do, is 0.04 eV.", "Up to 9 eV, the mean ε₂, smoothed by 0.1 eV, has peaks of 2.3 at 2.6 eV, 6.1 at 3.4 eV, 3.6 at 6.0 eV and 5.0 at 7.7 eV.", "The mean index rises by 0.3579 from 656 to 486 nm, for an Abbe number of 3.8, which doesn't count, since the crystal absorbs at or near those wavelengths.", "Sunlight (AM1.5G) offers 9.8 mA/cm² above the band gap of 2.25 eV, of which a film 500 nm thick on a mirror, with no reflection at its front, absorbs 8.5. With only the radiative loss of a perfect absorber with that gap, a film's efficiency would be 15.2%.", "The remaining notes are on the crystal's structure and ground state.", "The ground state's band edges weren't searched for again with spin–orbit coupling, so its gap with that may be too wide."]}, "run_times": {"this_property": ["HSE06 single point with band energies (32 atoms, 6 k-points, bands at 3 k-points, spin-polarised): 2.8 min on 32 vCPUs (Intel Xeon).", "r²SCAN+rVV10 single point with independent-particle optics, 2 runs (32 atoms, 50 k-points, spin-polarised): 3.2 min (1 k-point for the optics, 69 empty bands) and 1.8 h (179 empty bands, k·p interpolation between the k-points) on 16 vCPUs (Intel Xeon).", "Together these used 31 vCPU-hours."]}}